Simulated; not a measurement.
{"formula": "NiWO4", "space_group": "P2/c", "property": "relaxed structure and ground state", "method": {"name": "optB88-vdW", "program": "VASP 6.6.1", "in_general": "The crystal is relaxed with density functional theory in VASP, a plane-wave PAW code, using optB88-vdW, a nonlocal van der Waals functional, with spin. DFT starts from a learned potential's guess (PET-MAD or PET-OMat) where that lies near the starting structure, and from the starting structure too where the guess goes far. A few collinear magnetic orders are tried wherever a moment survives, and the relaxation keeps the starting symmetry unless such an order lowers it. All this is at 0 K, for perfectly ordered crystals, without zero-point energy, spin–orbit coupling or a Hubbard U. VASP gives the energies, forces and stresses, and our own optimiser moves the atoms and the cell, with the stress corrected for the finite cutoff.", "caveats": ["This functional's exchange is a GGA's, which makes a magnetic insulator's gap far too narrow, or closes it. In our test rev-vdW-DF2 gave NiCl₂ 1.0 eV, where HSE06 gave 4.2."]}, "notes": ["This functional's exchange is a GGA's, which makes a magnetic insulator's gap far too narrow, or closes it. In our test rev-vdW-DF2 gave NiCl₂ 1.0 eV, where HSE06 gave 4.2."], "values": {"volume_Å3_per_atom": 10.72, "density_g_per_cm3": 7.92, "formation_energy_eV_per_atom": -1.923, "band_gap_eV": 1.13, "least_direct_gap_eV": 1.23, "magnetic_order": "antiferromagnetic", "net_spin_moment_μB_per_formula_unit": 0.0, "largest_atomic_spin_moment_μB": 1.48}, "structure": {"cell": {"a": 4.575, "b": 5.687, "c": 4.942, "beta": 89.9}, "sites": [["Ni", "2e", 0, 0.1552, 0.25], ["W", "2f", 0.5, 0.6784, 0.25], ["O", "4g", 0.2396, 0.1208, 0.5938], ["O", "4g", 0.2768, 0.3912, 0.0704]], "relaxed_in": "optB88-vdW", "starting_structure": "a measured one from the Crystallography Open Database", "before_relaxation": {"space_group": "P2/c", "cell": {"a": 4.599, "b": 5.661, "c": 4.907, "beta": 90.03}, "sites": [["Ni", "2e", 0, 0.1616, 0.25], ["W", "2f", 0.5, 0.6786, 0.25], ["O", "4g", 0.2356, 0.1228, 0.6047], ["O", "4g", 0.2759, 0.3895, 0.0796]]}}, "measured": ["Measured at an unlisted temperature: a = 4.599 Å, b = 5.661 Å, c = 4.907 Å and β = 90.03° (Weitzel, Zeitschrift für Kristallographie 144, 238, 1976; COD 8103678). The relaxed volume is 0.7% larger. In the measured cell, the relaxed fractional coordinates put every atom within 0.06 Å of its measured place."], "notes_on_the_results": {"notes": ["Relaxed NiWO₄: space group P2/c, 12 atoms in the primitive cell, 10.72 Å³ per atom, 7.92 g/cm³", "Neighbours: Ni has 6 O (2 at 2.03, 2 at 2.05 and 2 at 2.06 Å) [NiO₆ octahedron, angles 81 to 98°]. W has 6 O (2 at 1.82, 2 at 1.92 and 2 at 2.12 Å) [WO₆ octahedron, uneven bonds, angles 76 to 102°]. O1 has 1 W at 1.82 Å and 2 Ni at 2.03 and 2.06 Å. O2 has 2 W at 1.92 and 2.12 Å and 1 Ni at 2.05 Å. The shortest Ni–Ni distance is 3.04 Å, W–W 3.20 Å and Ni–W 3.49 Å.", "Formation energy: −1.923 eV per atom, from ferromagnetic fcc Ni (space group Fm-3m), bcc W (space group Im-3m) and O₂ molecules.", "Magnetism: antiferromagnetic, with no net moment. Spins are parallel out to 3.04 Å, and opposed in all of the Ni–Ni pairs at 4.57 Å and in none at 4.64 Å. The spins form alternating (100) layers, 4.6 Å apart. The moments within atomic spheres, whose radii are about 0.4 of each atom's shortest bond and so grow with it, are Ni ±1.48, O1 ±0.07 μB.", "This is the lowest state found from 13 collinear starts. On the structure relaxed from parallel spins, rougher runs with fewer k-points give the states these energies in meV per Ni, by the share of Ni–Ni pairs that are opposed: this order (none at 3.04 Å, all at 4.58 Å and none at 4.64 Å), −34; none at 3.04 Å, none at 4.58 Å and all at 4.64 Å, −19.9; none at 3.04 Å, all at 4.58 Å and all at 4.64 Å, −19.1; half at 3.04 Å, all at 4.58 Å and half at 4.64 Å, −18.7; all at 3.04 Å, none at 4.58 Å and all at 4.64 Å, −14.2; parallel, 0. With each relaxed and with the full k-points, this state lies 34 meV per Ni below parallel spins. The list leaves out further states, from −16.9 up.", "Band gap (optB88-vdW): 1.13 eV, indirect. The least direct gap is 1.23 eV. That is in the zone of the magnetic cell, which is twice as large as the crystal's primitive cell and folds its bands."]}, "run_times": {"this_calculation": ["VASP, optB88-vdW single point, 11 runs (12 atoms): from 57 s (72 k-points, light settings) to 6.8 min (36 k-points, spin-polarised, light settings) on 16 vCPUs, summing to 33 min.", "VASP, optB88-vdW single point, 11 runs (24 atoms, spin-polarised): from 2.0 min to 10 min (both of those: 36 k-points, light settings) on 32 vCPUs, summing to 46 min.", "The learned potential PET-OMat, finite-difference Hessian to precondition DFT's relaxation, 2 runs: 10 s (12 atoms) and 12 s (24 atoms) on 4 vCPUs (Intel Xeon).", "VASP, optB88-vdW relaxation (12 atoms, 72 k-points, spin-polarised, 5 steps): 8.3 min on 16 vCPUs (AMD EPYC).", "VASP, optB88-vdW relaxation (24 atoms, 16 k-points, spin-polarised, 3 steps): 7.9 min on 32 vCPUs (Intel Xeon).", "VASP, optB88-vdW single point with band energies (24 atoms, 72 k-points, bands at 155 k-points, spin-polarised): 25 min on 32 vCPUs (AMD EPYC).", "Together these used 53 vCPU-hours."]}}